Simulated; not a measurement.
{"film": "amorphous In–Ga oxide (In:Ga = 1:1)", "defect": "an oxygen vacancy", "method": "Plane-wave PAW DFT in VASP 6.6.1, with the potentials In_d, Ga_d_GW, Zn, O and H, at 450 eV, in a periodic amorphous cell of about 72 metal atoms, made self-consistent at the one k-point (¼, ¼, ¼). Each run begins with a rough one in PBEsol, which in a charged cell gives a BRMIX warning, as it starts from neutral atoms. Every run is a single point at a structure that r²SCAN relaxed in our DFT code, in a cell that a learned potential had quenched. A defect's structure is a minimum from a search about one site. It needn't be the lowest there, nor its charge the stable one. The cell has one defect for about 100 O, and a uniform background cancels any charge. Its O are matched to the perfect film's by the least movement, which also names any vacant site, and a distance from the defect is from the nearest of that site and its H. r²SCAN and LAK are meta-GGAs, and HSE06 is a screened hybrid. A hyperfine coupling, as ESR or ENDOR sees it, is between the cell's one unpaired electron and a nucleus, with the atoms at rest, scalar relativity and no spin–orbit coupling. It has an isotropic (Fermi contact) part and a dipolar one, and its principal values include both. The core's polarisation is included for O, and left out for the metals. The nuclear g-factors are 5.586 for ¹H, −0.758 for ¹⁷O, 1.231 for ¹¹⁵In, 1.344 for ⁶⁹Ga and 0.350 for ⁶⁷Zn, from PySCF's table. An atom's spin is that within its own sphere, so the atoms' spins add up to less than one, and H's small sphere holds only about 37% of a neutral H atom's. The spread is the share of the atoms over which the spin lies, by the participation ratio of their spins' sizes. The pattern's standard deviation is that in field of all the ESR lines together, resolved splittings included, from the couplings of all the cell's In, Ga and H, taken as those isotopes, over all directions, at a g of 2 and in a much greater field. It isn't one line's width, and where one nucleus gives most of it, ESR may see separate lines. In, Ga and Zn count as bonded to O within 2.65, 2.35 and 2.5 Å, and to H within 2.45, 2.2 and 2.25, and H to O within 1.3.", "film's_making": "The film is modelled by 8 cubic, periodic and stoichiometric cells of 180 atoms, with no surface and no hydrogen of their own. A learned potential cooled each from a melt, at 10 K/ps from 1,900 to 700 K, at no pressure. r²SCAN relaxed the cells to zero pressure, though a cube keeps a shear stress of about 1 GPa, and aged them: it put a vacancy (neutral, and +2) or a proton at each O, or a hydride beside each metal atom, relaxed, undid that and relaxed again, and kept any form that was over 0.04 eV lower with no O–O or metal–metal bond. A wider search can still find lower ones. A sputtered or ALD film isn't made so, and its structure may differ.", "known_errors": "Such a form is almost never the stable one, and many sites have none. Of about 2,100, 99% lay over the mean of the two neighbouring charges in HSE06, and a neutral H atom by 1.7 to 3.2 eV. In eight small radicals in r²SCAN, each element's largest principal values were on average within 3% of those of PySCF with all electrons. In another, whose spin lies in a p orbital of O, r²SCAN's isotropic part there was 50% too large, and HSE06's 4%. At a Zn with spin in its d shell, the core's term that is left out can exceed the isotropic coupling. In six defects' cells in r²SCAN, four k-points moved the largest isotropic coupling by at most 3%, though in three the gap closed, so a larger cell, which wasn't tried, might not hold the electron so. LAK's and HSE06's values are at r²SCAN's structure, and would differ at their own. No second code has repeated a film.", "lab_check": "Against the largest principal values at ten nuclei, of interstitial Zn in ZnSe, H in CaF₂, muonium in MgO and the radicals ZnH, GaO and InO, HSE06's median miss was 5%, with eight within 30%, which passes our bars of 15% and three quarters. r²SCAN's was 5%, and LAK's 6%. But the only Ga and In among them, in GaO and InO, were 46 and 68% too small in HSE06, 30 and 44% in r²SCAN, and 10 and 12% in LAK. We found no measured coupling of a vacancy, or in a film.", "series": "Hyperfine couplings: oxygen vacancies in amorphous In–Ga oxide (In:Ga = 1:1)", "cell": {"name": "cell 7, site 87, from a later search", "atoms_with_no_defect": "In36 Ga36 O108", "side_Å": 13.26, "film's_density_g/cm³": 6.02}, "charge": "+1", "metals_about_the_vacant_site_in_the_perfect_film": "InGa2", "atoms_within_4_Å_of_the_defect_or_described_below,_by_their_numbers_in_this_cell,_xyz_in_Å": "the vacant site: 0.00 0.00 0.00; Ga 49: 1.53 -0.20 0.80; In 10: -0.47 -1.25 -1.40; O 97: 1.48 1.59 1.19; Ga 48: -0.13 2.41 0.79; O 155: -1.31 2.10 -0.61; O 138: 1.21 -1.00 2.42; O 98: -1.12 1.64 2.24; O 95: 1.47 2.26 -1.45; O 76: -1.40 -1.70 2.19; O 91: 3.08 -0.34 -0.23; O 107: -2.42 -0.67 -1.89; O 157: -0.18 0.12 -3.21; Ga 67: -2.11 0.02 2.48; O 135: 1.16 -3.08 0.68; O 111: 1.19 -2.06 -2.41; In 26: -0.27 2.19 -2.58; O 146: -1.14 -3.22 -0.92; Ga 66: 0.29 -2.67 2.34; O 121: -3.37 0.11 1.15; Ga 43: -3.55 0.03 -0.68; In 13: 4.88 -0.07 1.03; In 14: 2.68 -0.61 3.89", "electrons": "one more than O²⁻, OH⁻, H⁻ and H₂ need", "spin's_spread": {"r²SCAN": 0.045, "LAK": 0.045, "HSE06": 0.04}, "atom_with_the_most_spin_in_its_sphere": {"r²SCAN": "In 10", "LAK": "In 10", "HSE06": "In 10"}, "nuclei,_which_are_any_H_and_the_atoms_with_the_most_spin_or_contact_density": [{"nucleus": "¹¹⁵In of atom 10", "neighbours": "O at 2.09, 2.10, 2.13 and 2.29 Å; nearest metal Ga at 3.10 Å", "from_the_defect_Å": 1.94, "in_the_perfect_film": "O at 2.03, 2.08, 2.11, 2.13 and 2.32 Å; nearest metal Ga at 3.02 Å", "moved_from_there_Å": 0.14, "spin_in_s,_p_and_d": {"r²SCAN": "0.070 0.083 0.009", "LAK": "0.073 0.090 0.007", "HSE06": "0.080 0.083 0.010"}, "isotropic_coupling_MHz": {"r²SCAN": 2056, "LAK": 2010, "HSE06": 2184}, "principal_values_MHz": {"r²SCAN": [1969, 1971, 2230], "LAK": [1918, 1919, 2192], "HSE06": [2092, 2093, 2369]}}, {"nucleus": "⁶⁹Ga of atom 49", "neighbours": "O at 1.83, 1.84 and 1.86 Å; nearest metal Ga at 3.09 Å", "from_the_defect_Å": 1.74, "in_the_perfect_film": "O at 1.82, 1.83, 1.86 and 1.88 Å; nearest metal Ga at 2.78 Å", "moved_from_there_Å": 0.11, "spin_in_s,_p_and_d": {"r²SCAN": "0.043 0.075 0.012", "LAK": "0.042 0.072 0.012", "HSE06": "0.043 0.076 0.013"}, "isotropic_coupling_MHz": {"r²SCAN": 802, "LAK": 788, "HSE06": 774}, "principal_values_MHz": {"r²SCAN": [749, 752, 906], "LAK": [732, 734, 897], "HSE06": [721, 723, 878]}}, {"nucleus": "¹⁷O of atom 111", "neighbours_(and_how_many_O_each_metal_has)": "Ga at 1.94 Å (5 O), In at 2.10 Å (4 O), In at 2.24 Å (6 O), In at 2.27 Å (6 O)", "from_the_defect_Å": 3.38, "in_the_perfect_film": "Ga at 1.90 Å (5 O), In at 2.11 Å (5 O), In at 2.22 Å (6 O), In at 2.29 Å (6 O)", "moved_from_there_Å": 0.11, "spin_in_s,_p_and_d": {"r²SCAN": "0.003 0.047 0.000", "LAK": "0.003 0.048 0.000", "HSE06": "0.003 0.046 0.000"}, "isotropic_coupling_MHz": {"r²SCAN": -22.2, "LAK": -24.1, "HSE06": -22.5}, "principal_values_MHz": {"r²SCAN": [-12.8, -12.9, -40.8], "LAK": [-15.1, -15.2, -42.1], "HSE06": [-13.3, -13.4, -40.7]}}, {"nucleus": "¹⁷O of atom 91", "neighbours_(and_how_many_O_each_metal_has)": "Ga at 1.86 Å (3 O), In at 2.21 Å (6 O), In at 2.21 Å (6 O), In at 2.40 Å (6 O)", "from_the_defect_Å": 3.1, "in_the_perfect_film": "Ga at 1.88 Å (4 O), In at 2.17 Å (6 O), In at 2.20 Å (6 O), In at 2.36 Å (6 O)", "moved_from_there_Å": 0.05, "spin_in_s,_p_and_d": {"r²SCAN": "0.003 0.035 0.000", "LAK": "0.003 0.037 0.000", "HSE06": "0.003 0.033 0.000"}, "isotropic_coupling_MHz": {"r²SCAN": -25.3, "LAK": -26.8, "HSE06": -24.5}, "principal_values_MHz": {"r²SCAN": [-18.1, -18.3, -39.4], "LAK": [-19.5, -19.8, -41.1], "HSE06": [-17.6, -17.8, -38.1]}}, {"nucleus": "¹¹⁵In of atom 13", "neighbours": "O at 2.13, 2.14, 2.14, 2.15, 2.21 and 2.42 Å; nearest metal Ga at 2.93 Å", "from_the_defect_Å": 4.98, "in_the_perfect_film": "O at 2.11, 2.11, 2.15, 2.17, 2.20 and 2.44 Å; nearest metal Ga at 2.93 Å", "moved_from_there_Å": 0.06, "spin_in_s,_p_and_d": {"r²SCAN": "0.002 0.001 0.001", "LAK": "0.002 0.001 0.001", "HSE06": "0.002 0.001 0.001"}, "isotropic_coupling_MHz": {"r²SCAN": 56.0, "LAK": 48.0, "HSE06": 49.5}, "principal_values_MHz": {"r²SCAN": [54.0, 54.3, 59.7], "LAK": [45.9, 46.2, 52.0], "HSE06": [47.6, 47.8, 53.0]}}, {"nucleus": "¹¹⁵In of atom 14", "neighbours": "O at 2.06, 2.09, 2.11, 2.11 and 2.23 Å; nearest metal Ga at 2.96 Å", "from_the_defect_Å": 4.76, "in_the_perfect_film": "O at 2.07, 2.08, 2.08, 2.10 and 2.21 Å; nearest metal Ga at 2.92 Å", "moved_from_there_Å": 0.07, "spin_in_s,_p_and_d": {"r²SCAN": "0.001 0.002 0.001", "LAK": "0.001 0.002 0.001", "HSE06": "0.001 0.002 0.001"}, "isotropic_coupling_MHz": {"r²SCAN": 36.4, "LAK": 32.2, "HSE06": 33.5}, "principal_values_MHz": {"r²SCAN": [33.9, 34.2, 41.1], "LAK": [29.6, 29.8, 37.1], "HSE06": [31.1, 31.4, 38.0]}}], "ESR_pattern's_standard_deviation_mT": {"whole": {"r²SCAN": 214.0, "LAK": 209.2, "HSE06": 226.8}, "without_the_nucleus_that_adds_most": {"r²SCAN": 33.3, "LAK": 32.5, "HSE06": 32.1}}, "run_times": ["r²SCAN single point with spin, and hyperfine couplings, in VASP (179 atoms): 1,153 s on 16 vCPUs (Intel Xeon).", "LAK single point with spin, and hyperfine couplings, in VASP (179 atoms): 1,665 s on 16 vCPUs (Intel Xeon).", "HSE06 single point with spin, and hyperfine couplings, in VASP (179 atoms): 4,630 s on 32 vCPUs (Intel Xeon)."]}